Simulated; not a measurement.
{"formula": "Cu3O2(AsO4)", "space_group": "Cmc2_1", "property": "dielectric response", "method": {"name": "r²SCAN finite displacements for the vibrations and the Born charges, by forces and Berry phases, and HSE06 perturbation theory for the electronic permittivity, at 0 K, in its magnetic order", "program": "dft", "known_error": "In our tests of this method on magnetic insulators in which HSE06 gave a value, most of them with a U, the electronic permittivity was typically 5% from the measured one (12 crystals, whose mean errors reached 10%), and the static one typically 7% (15, many measured at room temperature, whose mean errors reached 21%)."}, "notes": ["Perturbation theory here doesn't take r²SCAN with spin, so the electronic permittivity is HSE06's, on the same structure.", "The indices and the reflectance, at normal incidence, hold well below the gap and above the vibrations, and the polarisability is by Clausius and Mossotti's relation. A single permittivity is a mean over directions, and the single index and the reflectance follow from the mean electronic permittivity. The principal indices are listed lowest first, and the birefringence is their spread.", "Tensors have x along a and y in the plane of a and b, and a Born tensor is that of the atom at its site's listed position, with a row for each direction of the field. An element's sites are numbered in the structure's order.", "The listed frequencies are harmonic, at Γ and transverse, with each degenerate set given once. Stability away from Γ wasn't calculated.", "The static permittivity is for a cell that keeps its shape, so it leaves out any part from a piezoelectric strain.", "The remaining notes are on the crystal's structure and ground state.", "r²SCAN can choose the wrong magnetic order, or give one to a crystal that really has none."], "caution": "Some of these results are doubtful; see the notes after them.", "values": {"static_permittivity": 10.2, "electronic_permittivity": 4.35, "ionic_permittivity": 5.86, "refractive_index": 2.09, "principal_refractive_indices": [1.83, 2.102, 2.297], "birefringence": 0.466, "reflectance_below_the_gap": 0.124, "electronic_polarisability_Å3_per_formula_unit": 15.3, "static_permittivity_tensor": [[8.34, 0, 0], [0, 10.2, 0], [0, 0, 12.1]], "electronic_permittivity_tensor": [[4.42, 0, 0], [0, 3.35, 0], [0, 0, 5.27]], "born_charges_e": [{"site": "Cu1", "mean": 1.8, "tensor": [[1.09, 0, 0], [0, 0.36, -0.53], [0, -0.58, 3.96]]}, {"site": "Cu2", "mean": 2.19, "tensor": [[2.79, 0.32, -0.37], [0.06, 1.92, -0.19], [-0.1, -0.04, 1.85]]}, {"site": "As", "mean": 3.68, "tensor": [[3.34, 0, 0], [0, 3.43, 0.88], [0, -0.74, 4.27]]}, {"site": "O1", "mean": -2.0, "tensor": [[-1.98, 0, 0], [0, -1.15, -0.65], [0, -0.48, -2.86]]}, {"site": "O2", "mean": -2.08, "tensor": [[-2.28, 0, 0], [0, -1.73, 0.57], [0, 0.53, -2.22]]}, {"site": "O3", "mean": -1.26, "tensor": [[-1.04, -0.11, 0.02], [-0.63, -0.59, -0.11], [-0.22, -0.21, -2.16]]}, {"site": "O4", "mean": -1.62, "tensor": [[-1.83, 0.38, 0.3], [0.95, -1.79, -0.1], [-0.18, 0.29, -1.26]]}], "infrared_active_frequencies_cm-1": [58, 65, 75, 103, 104, 123, 128, 134, 173, 178, 188, 197, 216, 227, 230, 255, 262, 280, 301, 303, 324, 348, 362, 367, 372, 378, 424, 455, 467, 483, 495, 510, 600, 605, 654, 677, 692, 708, 708, 750, 755, 846, 856, 870], "permittivity_that_each_adds": [1.43, 0.06, 0.09, 0.87, 0.15, 0.23, 0.01, 0.0, 0.02, 0.35, 0.3, 0.08, 0.01, 0.0, 0.0, 0.02, 0.22, 0.02, 0.01, 0.12, 0.0, 0.22, 0.02, 0.01, 0.08, 0.03, 0.01, 0.3, 0.36, 0.05, 0.02, 0.0, 0.01, 0.16, 0.13, 0.08, 0.03, 0.06, 0.03, 0.12, 0.01, 0.08, 0.0, 0.07], "other_optical_frequencies_cm-1": [60, 65, 142, 187, 197, 257, 296, 325, 449, 494, 557, 643, 856], "highest_polar_longitudinal_frequency_cm-1": 904}, "structure": {"cell": {"a": 8.083, "b": 11.538, "c": 5.214}, "sites": [["Cu", "4a", 0, 0.0077, 0], ["Cu", "8b", 0.1875, 0.3745, 0.1351], ["As", "4a", 0, 0.3009, 0.5831], ["O", "4a", 0, 0.3249, 0.9054], ["O", "4a", 0, 0.421, 0.3827], ["O", "8b", 0.1552, 0.0153, 0.7479], ["O", "8b", 0.17, 0.2328, 0.4738]], "relaxed_in": "r²SCAN", "starting_structure": "a calculated one from the Alexandria database"}, "ground_state": {"method": "r²SCAN", "program": "dft", "energy_above_hull_meV_per_atom": 70, "magnetic_order": "antiferromagnetic", "kind_of_order_is_decided_in_this_method": false}, "notes_on_the_results": {"notes": ["Of the 5.86 that the ions add to the mean permittivity, 1.43 comes from the vibration at 58 cm⁻¹ (kinetic energy 74% Cu, 15% As and 10% O) and 0.87 from that at 103 cm⁻¹ (74% Cu and 20% O). The polar vibrations' mean frequency, weighted by what each adds and taken over inverse squares, is 99 cm⁻¹.", "The lowest optical vibration's kinetic energy is 74% Cu, 15% As and 10% O, and the highest one's 91% O.", "Where the gap without exact exchange is narrow or closed, as it is here, HSE06's electronic permittivity can be far off.", "For comparison, the crystal was relaxed again and calculated wholly in PBEsol, with a U of 7 eV on Cu. Its volume there is 1.3% larger. Its gap on the k-mesh is then 1.04 eV. That gives a mean electronic permittivity of 5.77 and a static one of 13.0, with the lowest vibration at 49 cm⁻¹. That relaxation, and any run in PBEsol with phonons or Berry phases, count in this record's times, but not in its values.", "The remaining notes are on the crystal's structure and ground state.", "The magnetic order is undecided, since the lowest states are too close to rank with confidence.", "The gap depends on the order: in r²SCAN and on the same k-points, another state, with a net moment of 2.0 μB per formula unit, has a gap that is 0.05 eV narrower.", "Without a U, the gap in r²SCAN of a compound with moments on an open d shell can be several times too narrow."]}, "run_times": {"this_property": ["r²SCAN finite-difference Γ-point phonons with their ground state (20 atoms, 90 k-points, spin-polarised): 11 min on 16 vCPUs (AMD EPYC).", "r²SCAN single point with Berry-phase polarisation, 35 runs (20 atoms, 252 k-points, spin-polarised): 39 s to 4.3 min each on 16 vCPUs, summing to 62 min.", "HSE06 single point (20 atoms, 45 k-points, spin-polarised): 48 s on 16 vCPUs (AMD EPYC).", "HSE06 DFPT permittivity and Born charges with their ground state (20 atoms, 45 k-points, further k-points of its own for the field's response, spin-polarised): 14 min on 32 vCPUs (Intel Xeon).", "PBEsol+U single point, 4 runs (20 atoms, spin-polarised): from 14 s (24 k-points, light settings) to 42 s (48 k-points) on 4 vCPUs (Intel Xeon), summing to 1.9 min.", "PBEsol+U single point (20 atoms, 192 k-points, spin-polarised): 54 s on 16 vCPUs (Intel Xeon).", "PBEsol+U search for the lowest filling of the orbitals, 2 runs (20 atoms, 12 k-points, spin-polarised, light settings): 33 to 44 s each on 4 vCPUs (Intel Xeon).", "PBEsol+U relaxation (20 atoms, 48 k-points, spin-polarised, 6 steps): 22 s on 16 vCPUs (Intel Xeon).", "PBEsol+U single point with band energies, 3 runs (20 atoms, 192 k-points, spin-polarised): from 40 s (bands at 105 k-points) to 72 s (bands at 95 k-points) on 16 vCPUs, summing to 2.6 min.", "PBEsol+U DFPT Γ-point phonons, permittivity and Born charges with their ground state (20 atoms, 90 k-points, further k-points of its own for the field's response, spin-polarised): 5.5 min on 16 vCPUs (Intel Xeon).", "Together these used 30 vCPU-hours."]}}